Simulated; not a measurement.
{"formula": "Po2Se", "space_group": "P6_3mc", "property": "one free layer's structure and bands, and the energy to peel it off the crystal", "method": {"name": "r²SCAN+rVV10", "program": "dft", "known_error": "In our tests its exfoliation energies lay within the wide scatter of measurements for three crystals and 35% under the one measurement for a fourth, the gaps of 11 monolayers were on average a fifth narrower than tunnelling spectra give on a substrate (which itself narrows them), and the ionisation energies of three dichalcogenides were within 0.15 eV of the usual values on a substrate, so that with the narrow gaps their affinities came out 0.4 to 0.6 eV too large, while wide-gap BN's ionisation energy was 1.5 eV too small."}, "notes": ["A layer's two faces differ, and the crystal's layers all point one way, so the free layer's energy includes that of the field across it, which the crystal lacks.", "Here k is in the reciprocal vectors of the layer's cell.", "The layer is polar, so its ionisation energies and affinities are for its lower face and then its upper one, by the heights in its structure.", "The layer's values leave out spin–orbit coupling, which can narrow a gap by up to about 1 eV, and move its edges, where they have Po states.", "The layer was relaxed with about 14 Å of vacuum between its images, keeping its symmetry, and wasn't tested for distortions or unstable vibrations. Its cell is converged to about 0.3% by its stress, with any steps made between relaxations in fixed cells.", "The space group and the ground state are the bulk crystal's, as are the sizes of the errors in the later notes, though their warnings about the method hold for the layer too.", "The remaining notes are on the crystal's structure and ground state.", "Nearly all the compounds of Po from which the hull is built are copies of like elements' compounds, so a missing competing phase is likelier than usual.", "Without spin–orbit coupling, the gap in r²SCAN+rVV10 of a compound of Pb, Bi or Po can be far wider than the real one, as it is in PbTe and Bi₂Te₃.", "With spin–orbit coupling a gap in r²SCAN+rVV10 is usually too narrow, so it needn't be nearer the real one than the gap without."], "caution": "Some of these results are doubtful; see the notes after them.", "structure": {"free_layer": {"layer_group_in_its_standard_setting": "p3m1", "cell": {"a": 4.208, "b": 4.208, "gamma": 120.0}, "columns": ["element", "x", "y", "height_Å"], "atoms": [["Po", 0.0, 0.0, -1.792], ["Po", 0.6667, 0.3333, 0.207], ["Se", 0.3333, 0.6667, 1.792]], "relaxed_in": "r²SCAN+rVV10"}, "bulk_crystal": {"cell": {"a": 4.234, "c": 12.676}, "sites": [["Po", "2a", 0, 0, 0], ["Po", "2b", "1/3", "2/3", 0.1566], ["Se", "2b", "1/3", "2/3", 0.7861]], "relaxed_in": "r²SCAN+rVV10", "starting_structure": "a guess, made by putting other elements into another crystal's structure, with its cell estimated from like compounds, by learned potentials and a fit to DFT's volumes"}}, "values": {"exfoliation_energy_meV_per_Å2": 25.4, "exfoliation_energy_meV_per_atom": 132, "layer_band_gap_eV": 1.04, "layer_gap_is_direct": null, "layer_least_direct_gap_eV": 1.07, "layer_least_direct_gap_at": "Γ", "layer_ionisation_energy_eV": [5.22, 6.25], "layer_electron_affinity_eV": [4.18, 5.21], "layer_step_in_vacuum_level_eV": 1.03, "layer_magnetic_order": "none", "layer_thickness_between_outermost_nuclei_Å": 3.58, "layer_strain_when_freed_percent": -0.6, "layer_spacing_in_the_crystal_Å": 6.34, "shortest_contact_between_layers_Å": 3.65}, "ground_state": {"method": "r²SCAN+rVV10", "program": "dft", "energy_above_hull_meV_per_atom": 0, "magnetic_order": "none"}, "notes_on_the_results": {"notes": ["The layer's gap comes out indirect, with its valence top at a point near k = (0.07, 0.04) and its conduction bottom at Γ, but by under 0.1 eV, too little for the method to settle.", "The layer's gap in HSE06 isn't given, since that is set up only for a layer with a gap of its own whose two faces' vacuum levels differ by under 0.5 eV.", "In the DFT code's r²SCAN+rVV10, with no dipole correction, the layer's gap is 0.24 eV with spin–orbit coupling and 1.05 eV without. The gaps alone don't show whether it has inverted the bands. Without the dipole correction, the field of the layer's images can move both these results, so neither can be set against the 1.04 eV that it has with that correction.", "The gap with spin–orbit coupling isn't given as a value, since its run lacks a dipole correction.", "The shortest contact between the crystal's layers is Po–Se, which may be partly a chemical bond, unlike those in the van der Waals crystals of our tests.", "The remaining notes are on the crystal's structure and ground state.", "Spin–orbit coupling takes the ground state's density of states at the Fermi level from 0.00 to 0.19 per eV per atom."]}, "run_times": {"this_property": ["r²SCAN+rVV10 single point, 6 runs: from 11 s to 35 s (both of those: 6 atoms, 192 k-points) on 4 vCPUs, summing to 2.2 min.", "r²SCAN+rVV10 single point (6 atoms, 192 k-points): 27 s on 16 vCPUs (Intel Xeon).", "r²SCAN+rVV10 relaxation in a fixed cell, 3 runs (3 atoms, 64 k-points, cell with vacuum): from 33 s (3 steps) to 2.6 min (8 steps) on 4 vCPUs, summing to 3.9 min.", "r²SCAN+rVV10 single point with band energies, 4 runs (3 atoms, 36 k-points, cell with vacuum): from 18 s to 45 s (both of those: bands at 51 k-points) on 4 vCPUs, summing to 2.0 min.", "r²SCAN+rVV10+SOC single point with band energies (3 atoms, 36 k-points, bands at 10 k-points, cell with vacuum): 72 s on 4 vCPUs (Intel Xeon).", "r²SCAN+rVV10+SOC single point with band energies (3 atoms, 36 k-points, with a search for the band edges over many further k-points, cell with vacuum): 22 s on 16 vCPUs (AMD EPYC).", "Together these used 50 vCPU-minutes."]}}